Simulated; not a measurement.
{"material": "amorphous Ti₀.₇Si₀.₃O₂ on monolayer WS₂", "family": "amorphous insulators on monolayer channels", "design": {"channel": "WS2", "host": "Ti", "guest": "Si", "share": 0.3, "nitrogen": 0}, "what": "one cell of amorphous Ti₀.₇Si₀.₃O₂", "formula": "Ti25O72Si11", "method": "Quenched from the melt with the learned potential PET-MAD, which also gave the vibrations, and relaxed with its cell in r²SCAN (our DFT code). The gap with vibrations is from one snapshot, so its difference from the gap at rest is noisy. A gap is at Γ. It passes over one filled level for every 20 anions, and up to as many empty ones that are spread over fewer than ten atoms. The number of empty levels that are passed over is 3 in r²SCAN, 2 in HSE06, and in dielectric-dependent PBE0 2 at rest and 2 in the snapshot. So those four gaps may not all end on the same level. With 2 empty levels passed over in each, and the same filled ones, the gaps would be 3.63, 4.87, 6.01 and 5.73 eV. Our DFT code is version 0.2.0, and VASP is version 6.6.1, in our patched build r10. PET-MAD gives forces in two ways, as the gradient of its energy and by a quicker direct prediction, which needn't agree with it. This cell was quenched with the gradient, and the glasses in the method's own check against measurements with the direct forces. The optical permittivity is from r²SCAN in VASP.", "check_against_measurements": {"summary": "This method failed its check, against 20 barriers for holes by photoemission on MoS₂ and WS₂ of one or more layers. A change of insulator was 1.31 eV off (root mean square), where 0.5 was allowed and predicting no change gives 1.28. The values were 1.0 eV off, and the worst, one each of TiO₂ and ZnO, 2.5 eV. Three changes of channel on silica were 0.95 eV off, against 0.57. Six conduction edges by internal photoemission were from 0.4 eV too low to 1.4 eV too high. These figures are from before hydrogen was tethered to the anions in the melt. The channel's gap, which the barrier for electrons subtracts, is unchecked, as are the density, the permittivity and the bonds.", "properties": {}}, "caveats": ["By our own rule, a cell is partly crystallised if its cations' strongest Bragg peak is over half a perfect crystal's. Glassy ones have 0.15 to 0.4 of it, and some lie between.", "The hybrid's gaps of these glasses can miss those of real films by about 2 eV either way. Silica's is 9.9 eV against a measured 8.9 (Afanas'ev and Stesmans, 2000)."], "quench_ps": 14.4, "partly_crystallised": false, "density_g_cm3": 2.746, "optical_permittivity_zz": 3.483, "gap_ev": {"r2scan": 3.702, "hse06": 4.869, "dielectric_dependent_pbe0": 6.011, "dielectric_dependent_pbe0_with_vibrations": 5.731}, "cations": {"Si": {"anions_around": 4.0, "median_bond_angstrom": 1.618}, "Ti": {"anions_around": 4.92, "median_bond_angstrom": 1.855}}, "largest_force_left_ev_angstrom": 0.046, "structure_from_learned_potential": {"lattice_angstrom": [[11.871, 0.0, 0.0], [0.0, 11.871, 0.0], [0.0, 0.0, 11.871]], "sites_fractional": [["Ti", 0.5789, 0.3123, 0.7689], ["Si", 0.9379, 0.7291, 0.2878], ["Ti", 0.4286, 0.2849, 0.0187], ["O", 0.6702, 0.9829, 0.9182], ["Si", 0.0595, 0.3568, 0.8019], ["O", 0.6863, 0.9445, 0.1644], ["Si", 0.5705, 0.6541, 0.0766], ["O", 0.9967, 0.9499, 0.5438], ["O", 0.7024, 0.4039, 0.7487], ["O", 0.5183, 0.5853, 0.9732], ["O", 0.6059, 0.5753, 0.1818], ["Ti", 0.6152, 0.3011, 0.4801], ["O", 0.2745, 0.5651, 0.2311], ["O", 0.5487, 0.55, 0.7595], ["O", 0.9168, 0.6205, 0.3706], ["O", 0.0371, 0.2082, 0.2091], ["O", 0.3435, 0.3868, 0.0964], ["O", 0.5156, 0.0407, 0.295], ["Si", 0.3647, 0.7972, 0.1684], ["Ti", 0.1652, 0.3919, 0.427], ["Si", 0.0514, 0.0677, 0.5012], ["Ti", 0.9163, 0.327, 0.5568], ["O", 0.2193, 0.3289, 0.2953], ["O", 0.7447, 0.618, 0.6533], ["Ti", 0.4632, 0.1024, 0.4194], ["O", 0.4419, 0.7356, 0.8125], ["O", 0.4733, 0.1744, 0.1108], ["Si", 0.6882, 0.5407, 0.7549], ["Ti", 0.3882, 0.287, 0.5781], ["O", 0.1018, 0.0725, 0.3755], ["O", 0.8306, 0.2226, 0.3211], ["O", 0.9433, 0.1543, 0.516], ["O", 0.3391, 0.5458, 0.8597], ["O", 0.5121, 0.9435, 0.7364], ["O", 0.33, 0.1247, 0.3374], ["Ti", 0.5965, 0.538, 0.3316], ["O", 0.8722, 0.3725, 0.1281], ["Ti", 0.8261, 0.6069, 0.4975], ["O", 0.7845, 0.9899, 0.3903], ["Ti", 0.7158, 0.8858, 0.0285], ["Ti", 0.8306, 0.6865, 0.9426], ["O", 0.6267, 0.1684, 0.7568], ["O", 0.014, 0.3477, 0.4219], ["O", 0.7595, 0.9456, 0.6913], ["O", 0.8527, 0.8379, 0.0019], ["Ti", 0.178, 0.1638, 0.2724], ["Ti", 0.2891, 0.0245, 0.6319], ["O", 0.6936, 0.6074, 0.4233], ["O", 0.3209, 0.2161, 0.9405], ["O", 0.2877, 0.0845, 0.7701], ["O", 0.5341, 0.3299, 0.9139], ["Ti", 0.1963, 0.5965, 0.8283], ["O", 0.2572, 0.876, 0.6484], ["O", 0.0005, 0.8205, 0.369], ["O", 0.5859, 0.8264, 0.3755], ["O", 0.16, 0.0879, 0.5824], ["O", 0.8121, 0.7802, 0.2633], ["O", 0.3107, 0.7259, 0.4974], ["O", 0.5077, 0.7736, 0.5942], ["O", 0.1989, 0.5375, 0.4344], ["O", 0.4786, 0.7445, 0.1164], ["Ti", 0.3152, 0.6206, 0.3703], ["O", 0.6298, 0.1459, 0.4563], ["O", 0.1503, 0.5265, 0.0395], ["Ti", 0.9467, 0.3134, 0.2524], ["Ti", 0.7101, 0.8886, 0.3041], ["Ti", 0.455, 0.8182, 0.4551], ["O", 0.3757, 0.9293, 0.1461], ["O", 0.0015, 0.3599, 0.9262], ["O", 0.2302, 0.6611, 0.6972], ["O", 0.5386, 0.3491, 0.6103], ["O", 0.2406, 0.1114, 0.1516], ["O", 0.1073, 0.4832, 0.7822], ["Si", 0.9919, 0.8217, 0.5038], ["Ti", 0.9791, 0.4487, 0.0507], ["Ti", 0.2215, 0.4442, 0.1639], ["O", 0.8736, 0.7625, 0.5509], ["O", 0.6784, 0.7273, 0.0285], ["O", 0.0948, 0.7511, 0.5557], ["O", 0.2513, 0.7502, 0.1086], ["O", 0.3639, 0.7668, 0.3043], ["O", 0.4623, 0.2706, 0.4351], ["O", 0.9762, 0.3245, 0.6968], ["O", 0.7699, 0.2765, 0.5363], ["O", 0.0579, 0.4271, 0.1922], ["O", 0.3935, 0.1354, 0.5781], ["Ti", 0.3935, 0.0722, 0.1935], ["Si", 0.223, 0.7536, 0.6002], ["Si", 0.5215, 0.8064, 0.7258], ["Ti", 0.6471, 0.0144, 0.7719], ["O", 0.8781, 0.4737, 0.5431], ["O", 0.7451, 0.5802, 0.8722], ["O", 0.247, 0.333, 0.54], ["O", 0.409, 0.9567, 0.4851], ["O", 0.8775, 0.7502, 0.8043], ["O", 0.1614, 0.2666, 0.7961], ["Ti", 0.1228, 0.6803, 0.0651], ["Si", 0.4613, 0.6042, 0.851], ["O", 0.4534, 0.5616, 0.3887], ["O", 0.6484, 0.7763, 0.7691], ["Si", 0.2858, 0.2153, 0.8107], ["O", 0.9307, 0.5934, 0.0103], ["Ti", 0.7958, 0.1371, 0.4358], ["Ti", 0.7849, 0.7876, 0.696], ["O", 0.3822, 0.2875, 0.7405], ["O", 0.6371, 0.3958, 0.3623], ["O", 0.0194, 0.7089, 0.1811], ["O", 0.1269, 0.7067, 0.9152]]}, "structure_after_r2scan": {"lattice_angstrom": [[11.344, 0.159, 0.241], [0.159, 11.94, 0.227], [0.241, 0.227, 11.878]], "sites_fractional": [["Ti", 0.5785, 0.3102, 0.7614], ["Si", 0.9354, 0.7372, 0.2832], ["Ti", 0.4361, 0.2898, 0.0212], ["O", 0.6626, 0.9803, 0.9029], ["Si", 0.0487, 0.356, 0.8119], ["O", 0.6939, 0.9576, 0.1483], ["Si", 0.5751, 0.6494, 0.0739], ["O", 0.9977, 0.9459, 0.5347], ["O", 0.7062, 0.4046, 0.7383], ["O", 0.5186, 0.5843, 0.9752], ["O", 0.6314, 0.5684, 0.1705], ["Ti", 0.6179, 0.3019, 0.4772], ["O", 0.2455, 0.5961, 0.2063], ["O", 0.544, 0.5509, 0.7594], ["O", 0.9119, 0.6243, 0.3618], ["O", 0.0465, 0.2104, 0.2069], ["O", 0.3547, 0.3961, 0.1023], ["O", 0.5457, 0.0359, 0.3073], ["Si", 0.3709, 0.8117, 0.17], ["Ti", 0.1633, 0.39, 0.4216], ["Si", 0.0625, 0.0644, 0.5128], ["Ti", 0.9126, 0.3257, 0.5661], ["O", 0.2266, 0.329, 0.2933], ["O", 0.7391, 0.6256, 0.6482], ["Ti", 0.4713, 0.0996, 0.4289], ["O", 0.4282, 0.733, 0.818], ["O", 0.4977, 0.1815, 0.1129], ["Si", 0.6889, 0.5397, 0.7506], ["Ti", 0.3845, 0.2838, 0.581], ["O", 0.1168, 0.0806, 0.3861], ["O", 0.833, 0.2124, 0.336], ["O", 0.9495, 0.1516, 0.5343], ["O", 0.3342, 0.5356, 0.8723], ["O", 0.4835, 0.9434, 0.7257], ["O", 0.3485, 0.1289, 0.3355], ["Ti", 0.5994, 0.5342, 0.32], ["O", 0.861, 0.3707, 0.1447], ["Ti", 0.8178, 0.6073, 0.4922], ["O", 0.7824, 0.9887, 0.3916], ["Ti", 0.7177, 0.8898, 0.0179], ["Ti", 0.8305, 0.6875, 0.9315], ["O", 0.6207, 0.164, 0.7469], ["O", 0.0096, 0.3424, 0.4234], ["O", 0.7513, 0.9511, 0.668], ["O", 0.8589, 0.8362, 0.984], ["Ti", 0.1898, 0.1657, 0.2713], ["Ti", 0.3054, 0.0113, 0.6534], ["O", 0.6781, 0.6031, 0.4233], ["O", 0.3239, 0.2207, 0.9507], ["O", 0.2903, 0.0819, 0.7862], ["O", 0.5402, 0.3327, 0.9084], ["Ti", 0.1859, 0.5891, 0.8422], ["O", 0.2636, 0.862, 0.6538], ["O", 0.013, 0.8158, 0.3604], ["O", 0.5805, 0.82, 0.3669], ["O", 0.1691, 0.0715, 0.5976], ["O", 0.8088, 0.7984, 0.2622], ["O", 0.3126, 0.7112, 0.4982], ["O", 0.5063, 0.7689, 0.5959], ["O", 0.1875, 0.5381, 0.4184], ["O", 0.4739, 0.7248, 0.1318], ["Ti", 0.3014, 0.63, 0.3568], ["O", 0.6318, 0.1426, 0.4741], ["O", 0.1465, 0.518, 0.0322], ["Ti", 0.9443, 0.309, 0.2605], ["Ti", 0.6968, 0.9096, 0.2966], ["Ti", 0.4501, 0.8153, 0.4575], ["O", 0.4236, 0.9332, 0.1437], ["O", 0.9878, 0.353, 0.9386], ["O", 0.2265, 0.6504, 0.7054], ["O", 0.5346, 0.3563, 0.6034], ["O", 0.2628, 0.1036, 0.1561], ["O", 0.0895, 0.4845, 0.7936], ["Si", 0.9937, 0.82, 0.4951], ["Ti", 0.9706, 0.4474, 0.0572], ["Ti", 0.2175, 0.4545, 0.1593], ["O", 0.8662, 0.7646, 0.5362], ["O", 0.676, 0.7328, 0.0171], ["O", 0.0931, 0.7467, 0.5583], ["O", 0.2516, 0.794, 0.1039], ["O", 0.347, 0.7826, 0.3059], ["O", 0.4614, 0.2698, 0.4369], ["O", 0.9673, 0.3251, 0.7076], ["O", 0.7664, 0.2729, 0.547], ["O", 0.0524, 0.4302, 0.1999], ["O", 0.3992, 0.1314, 0.5862], ["Ti", 0.4232, 0.0738, 0.197], ["Si", 0.2237, 0.7442, 0.6068], ["Si", 0.5062, 0.8064, 0.7252], ["Ti", 0.6339, 0.0088, 0.7578], ["O", 0.8721, 0.4733, 0.5407], ["O", 0.7475, 0.5801, 0.8628], ["O", 0.2377, 0.3333, 0.5432], ["O", 0.4088, 0.956, 0.4892], ["O", 0.8808, 0.7509, 0.7862], ["O", 0.1596, 0.2682, 0.8053], ["Ti", 0.1466, 0.6853, 0.0817], ["Si", 0.4556, 0.6016, 0.8563], ["O", 0.4396, 0.556, 0.3553], ["O", 0.6401, 0.7909, 0.7694], ["Si", 0.2877, 0.2117, 0.8222], ["O", 0.9128, 0.5866, 0.0145], ["Ti", 0.8019, 0.1237, 0.4531], ["Ti", 0.7811, 0.7902, 0.6844], ["O", 0.3873, 0.2824, 0.7441], ["O", 0.6453, 0.393, 0.3534], ["O", 0.0159, 0.7136, 0.1701], ["O", 0.1321, 0.7052, 0.9305]]}, "run_times": ["r²SCAN and HSE06 on the channel in our DFT code, 2 runs (3 to 12 atoms): 22 to 28 s each on 16 vCPUs (AMD EPYC, Intel Xeon).", "melt and quench of the film with PET-MAD, 16 runs (132 atoms): 2,001 to 2,601 s each on 4 vCPUs (AMD EPYC).", "relaxation of the sheet on the film with PET-MAD and D3, 16 runs (168 atoms): 428 to 1,498 s each on 4 vCPUs (AMD EPYC).", "r²SCAN+rVV10 relaxation of the stack in our DFT code, 16 runs (168 atoms): 64 to 154 s each on 16 vCPUs (AMD EPYC, Intel Xeon).", "melt, quench and vibrations of the glass with PET-MAD, on its energy's gradient, 6 runs (108 atoms): 2,874 to 3,163 s each on 4 vCPUs (Intel Xeon).", "r²SCAN relaxation of the glass in our DFT code, 6 runs (108 atoms): 190 to 304 s each on 16 vCPUs (AMD EPYC).", "levels of the glass in our DFT code, once with HSE06 and twice with dielectric-dependent PBE0, 6 runs (108 atoms): 334 to 1,108 s each on 16 vCPUs (AMD EPYC, Intel Xeon)."]}